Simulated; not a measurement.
{"formula": "ZrPN3", "space_group": "C2/c", "property": "lattice thermal conductivity", "of": {"temperature_K": 600}, "method": {"name": "the phonons' Boltzmann equation with three-phonon, four-phonon and isotope scattering, and wave-like tunnelling between branches, on forces from r²SCAN", "program": "The DFT code, phono3py 4.13 and FourPhonon 1.3, with our own scripts for the force constants", "known_error": "In our test of r²SCAN near 300 K on 44 crystals that are bonded in three dimensions, it lay typically 13% above single crystals' measured values and 50% above polycrystals', and one in ten was off by a factor of 2."}, "notes": ["The crystal is taken as perfectly ordered, and any mixing of its elements on one kind of site, as in a solid solution, would usually lower the conductivity, and greatly if their masses differ widely.", "The conductivity is a mean over directions, for the perfect lattice as it is at 0 K, whether or not that survives to this temperature.", "The force constants were fitted to the forces in 70 randomly displaced supercells, with Born charges found by perturbation theory with r²SCAN.", "The strongest bonds set the cubic forces' share, which says little of a loosely held atom.", "The carriers' medians are weighted by the heat that each mode carries, and that of the free path needn't be the product of the other two. These medians follow whichever modes still carry the heat, so more scattering can raise them.", "Branches are counted from the lowest at each wavevector.", "The phonons' mesh has 350 wavevectors, and a listed mode's share of the heat is that of all its equivalent wavevectors together. The modes nearest Γ also stand for the longer waves that the mesh misses, so their shares, and those of the lowest frequencies, depend on the mesh.", "Tunnelling between branches is in the conductivity, and is left out of the shares of the heat and of the medians.", "An element's sites are numbered in the order in which the structure lists them.", "Wavevectors q are in the reciprocal axes of the conventional cell.", "The remaining notes are on the crystal's structure and ground state.", "The gap in r²SCAN is typically 20 to 30% too narrow, by our tests."], "values": {"conductivity_W_per_m_K": 4.5, "conductivity_by_axis_W_per_m_K": {"a": 4.2, "b": 3.5, "c": 5.7}, "principal_conductivities_W_per_m_K": [3.5, 4.1, 6.0], "isotopically_pure_conductivity_W_per_m_K": 4.5, "conductivity_in_100_nm_grains_W_per_m_K": 3.5, "conductivity_by_axis_within_one_100_nm_grain_W_per_m_K": {"a": 2.8, "b": 2.6, "c": 5.1}, "frequency_below_which_heat_is_carried_in_100_nm_grains_cm-1": {"50%": 122, "90%": 583}, "percent_of_heat_by_the_lowest_three_branches_in_100_nm_grains": 48, "lattice_thermal_diffusivity_mm2_per_s": 1.4, "isochoric_heat_capacity_MJ_per_m3_K": 3.23, "heat_carriers": {"median_free_path_nm": 17, "median_speed_km_per_s": 4.3, "median_lifetime_ps": 3.8, "percent_of_heat_capacity_that_carries_half_the_heat": 0.45}, "frequency_below_which_heat_is_carried_cm-1": {"50%": 81, "90%": 478}, "percent_of_heat_by_frequency_cm-1": {"0 to 100": 59, "100 to 200": 15, "200 to 300": 9, "300 to 400": 4, "400 to 500": 3, "500 to 600": 3, "600 to 700": 2, "over 700": 4}, "percent_of_heat_by_branch": {"1": 21, "2": 19, "3": 21, "4": 1, "5": 2, "6": 6, "7 to 60": 30}, "modes_that_carry_the_most_heat": [{"branch": 3, "at": "q = (1/5, 0, 0)", "equivalent_wavevectors": 2, "frequency_cm-1": 63, "speed_km_per_s": 8.7, "lifetime_ps": 30, "percent_of_heat": 10.0}, {"branch": 1, "at": "q = (1/5, 1/5, 0)", "equivalent_wavevectors": 4, "frequency_cm-1": 48, "speed_km_per_s": 4.5, "lifetime_ps": 33, "percent_of_heat": 5.6}, {"branch": 3, "at": "q = (0, 1/5, 0)", "equivalent_wavevectors": 2, "frequency_cm-1": 57, "speed_km_per_s": 7.4, "lifetime_ps": 12, "percent_of_heat": 3.4}, {"branch": 3, "at": "q = (0, 0, 1/7)", "equivalent_wavevectors": 2, "frequency_cm-1": 86, "speed_km_per_s": 8.9, "lifetime_ps": 5.4, "percent_of_heat": 2.6}, {"branch": 2, "at": "q = (1/5, 0, 0)", "equivalent_wavevectors": 2, "frequency_cm-1": 36, "speed_km_per_s": 5.5, "lifetime_ps": 19, "percent_of_heat": 2.6}, {"branch": 1, "at": "q = (1/5, 0, −1/7)", "equivalent_wavevectors": 2, "frequency_cm-1": 51, "speed_km_per_s": 4.8, "lifetime_ps": 16, "percent_of_heat": 2.1}, {"branch": 2, "at": "q = (0, 1/5, 0)", "equivalent_wavevectors": 2, "frequency_cm-1": 41, "speed_km_per_s": 5.3, "lifetime_ps": 14, "percent_of_heat": 2.1}, {"branch": 3, "at": "q = (1/5, 1/5, 0)", "equivalent_wavevectors": 4, "frequency_cm-1": 81, "speed_km_per_s": 7.1, "lifetime_ps": 4.6, "percent_of_heat": 2.0}], "heat_capacity_weighted_anharmonic_linewidth_percent_of_frequency": 2.9, "cubic_forces_at_classical_thermal_displacements_percent_of_harmonic": 17, "four_phonon_percent_of_heat_carrying_phonons_scattering": 11, "tunnelling_percent_of_conductivity": 18}, "structure": {"cell": {"a": 9.821, "b": 8.862, "c": 5.261, "beta": 105.36}, "sites": [["Zr", "4e", 0, 0.1034, 0.25], ["Zr", "4e", 0, 0.6739, 0.25], ["P", "8f", 0.2097, 0.4079, 0.2533], ["N", "8f", 0.1211, 0.1043, 0.6561], ["N", "8f", 0.1285, 0.2578, 0.1343], ["N", "8f", 0.1435, 0.4698, 0.5002]], "relaxed_in": "r²SCAN", "starting_structure": "a calculated one from the Alexandria database"}, "ground_state": {"method": "r²SCAN", "program": "dft", "energy_above_hull_meV_per_atom": 0, "magnetic_order": "none"}, "notes_on_the_results": {"notes": ["The direction of the lowest principal value lies along b.", "The conductivity would be 11% higher without four-phonon scattering, and 1% lower in the relaxation-time approximation.", "Our own correction for the longest sound waves, which phono3py's mesh samples poorly, gives 13% of the conductivity.", "The grains' walls are taken to scatter every phonon. The conductivity in grains includes 0.82 W/(m K) of tunnelling, which was calculated again with the walls' scattering added to the modes' widths. The values by axis within one grain include tunnelling.", "Tunnelling isn't calculated again for the mean values without four-phonon scattering and with one isotope of each element, but is held at 0.81 W/(m K).", "By the fitted force constants, the lowest optical mode at Γ is 99 cm⁻¹, moving the atoms mostly along a, with 82% of its kinetic energy on Zr (62% on Zr1 and 21% on Zr2) and 10% on N; and the lowest mode of the waves that double the cell, at q = (1/2, 1/2, 1/2), is 95 cm⁻¹, with 84% of its kinetic energy on Zr (45% on Zr1 and 39% on Zr2). A mode can be low because its atoms are heavy, so these shares needn't show which atom is held most loosely.", "A separate calculation of its harmonic spectrum, by frozen waves, found no imaginary mode at its own wavevectors."]}, "run_times": {"this_property": ["Drawing of randomly displaced supercells: 2 s on 4 vCPUs (Intel Xeon).", "r²SCAN single point, 68 runs: from 6 s (80 atoms, 4 k-points) to 21 s (100 atoms, 2×2×2 k-mesh) on 16 vCPUs (AMD EPYC), summing to 13 min.", "r²SCAN single point, 6 runs: from 15 s (60 atoms, 6 k-points) to 26 s (100 atoms, 2 k-points) on 4 vCPUs (AMD EPYC), summing to 2.0 min.", "r²SCAN DFPT permittivity and Born charges with their ground state (20 atoms, 75 k-points, further k-points of its own for the field's response): 18 s on 16 vCPUs (AMD EPYC).", "phono3py and FourPhonon, phonon Boltzmann transport with three-phonon scattering and randomly sampled four-phonon processes, after a fit of force constants to given forces (20 atoms, 350 three-phonon q-points): 5.5 min on 16 vCPUs (AMD EPYC).", "Together these used 5.1 vCPU-hours."]}}